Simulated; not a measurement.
{"formula": "Cr3Al2B2", "space_group": "Cmmm", "property": "magnetic ground state among collinear orders", "method": {"name": "r²SCAN", "program": "dft", "known_error": "On metals of V to Ni other than oxides and halides in our tests, it told rightly whether a magnet has a net moment or is an antiferromagnet in 82 of 96, made strong magnets' net moments 14% too large on average, and gave moments to 13 of 22 that have no magnetic order. Its competing phases and elements may have used any of our builds. Put on one zero, their energies agreed within 0.13 meV per atom in nine of ten, but about one magnetic run in fifty ended in another state."}, "notes": ["The moments are spins alone, and a site's is that within a sphere whose radius is about 0.4 of its atom's shortest bond.", "A label such as Cr1 counts that element's sites, in the structure's order.", "r²SCAN puts the magnetic metals Cr, Fe and Co too low in energy beside many of their compounds, so one that has been made can seem unstable, most of all where that element is among its competing phases.", "Plain r²SCAN's moments in the antiferromagnetic metals that we tested were about right where the measured ones are large, but 1 to 2 μB too high where those are about 2 μB or less. Plain r²SCAN also gives moments, small or large, to many metals that have no magnetic order.", "r²SCAN's large moments on Cr made several metals' volumes over 5% too large in our tests."], "caution": "Some of these results are doubtful; see the notes after them.", "structure": {"cell": {"a": 2.935, "b": 17.46, "c": 2.952}, "sites": [["Cr", "2a", 0, 0, 0], ["Cr", "4i", 0, 0.185, 0], ["Al", "4j", 0, 0.4065, 0.5], ["B", "4j", 0, 0.2773, 0.5]], "relaxed_in": "r²SCAN", "starting_structure": "a calculated one, made by putting other elements into a structure from the Materials Project or the Crystallography Open Database and relaxing it with the learned potential PET-OMat"}, "values": {"magnetic_order": "antiferromagnetic", "kind_of_order_is_decided_in_this_method": true, "net_moment_μB_per_formula_unit": 0.0, "site_moments_μB": {"Cr1": [3.17, -3.17], "Cr2": [0.87, -0.87]}, "list_of_orders": [{"order": "the ground state's order (spins opposed in all of the Cr1–Cr1 pairs at 2.94 Å and all at 2.95 Å)", "energy_meV_per_magnetic_atom": -90}, {"order": "parallel spins", "energy_meV_per_magnetic_atom": 0}, {"order": "parallel spins on Cr1 with Cr2 opposed", "energy_meV_per_magnetic_atom": 26}, {"order": "spins opposed in all of the Cr1–Cr1 pairs at 2.94 Å and none at 2.95 Å", "energy_meV_per_magnetic_atom": 43}]}, "ground_state": {"method": "r²SCAN", "program": "dft", "energy_above_hull_meV_per_atom": 11}, "notes_on_the_results": {"notes": ["By their coarse meshes of k-points, the list's energies can be several meV off.", "Spins are opposed in half of the Cr2–Cr2 pairs at 2.70 Å and in all of the Cr1–Cr1 pairs at 2.94 Å.", "This is the lowest state found from 26 collinear starts. The list's distances and energies, per Cr, are from rougher runs with fewer k-points, on one structure close to the final one. With the two compared states relaxed and with the full k-points, this state lies 68 meV per Cr below parallel spins. The list leaves out further states, from +57 up."]}}